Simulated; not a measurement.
{"step": "HCOOH* → HCOO* + H*", "face": "Ir(111)", "about": "Part of a network of reactions for the thermal atomic layer deposition of Ir on itself. The slab was cut from the crystal at rev-vdW-DF2's lattice (a = 3.859 Å), and is 11.1 Å thick, with its lowest 67% of atoms held. In rev-vdW-DF2's tests of this slab with Cl, CO and an adatom, a finer k-mesh than the energies' moved an energy of adsorption by up to 0.02 eV (1.0%), a wider cell (where the site was the same) by 0.05 eV (2.3%), and more held layers by 0.06 eV (2.9%), where the percentages are of those energies' mean size.", "method": "Plane-wave PAW DFT in our DFT code. rev-vdW-DF2 made the structures and vibrations, from starts that learned potentials proposed, and r²SCAN+rVV10, optB88-vdW and RPBE are single points on those structures. optB88-vdW is close kin to rev-vdW-DF2, so their agreement shows little, and RPBE has no dispersion, so it binds large fragments too weakly. A star marks what is adsorbed. Each fragment is alone in its cell on a clean face, where a film that grows is crowded and rough. Energies are electronic, with no zero-point energy unless they say so. The slab is Ir96, with its lowest 64 atoms held, in a cell of 1.03 nm² by 27.5 Å, with a dipole correction. Its k-mesh is 2×2 shifted for structures and 3×3 shifted for energies, which are extrapolated from a Gaussian smearing of 0.2 eV. Each energy had a search for lower electronic states. rev-vdW-DF2's also tested for a magnet, and the other methods have spin only where it found one. Wavenumbers are with the slab held still, so by the reduced mass the stretch of a bond to one of its atoms is too low, by up to about half where that atom is much the lighter. Reactants and products are each at their lowest found, and apart, from runs that aren't among those timed here. Free molecules and solids were relaxed in rev-vdW-DF2 too, in cells and meshes of their own, and each method has one cutoff for them and the slab. Atoms count as bonded within 1.22 times the sum of their covalent radii plus 0.1 Å, and hollows of different stacking aren't told apart.", "search": "The learned potential PET-MAD began 18 scans and 40 guesses with the bonds half made, and refined the lowest, which it also tried at 24 other places. Another learned potential climbed from 32 copies of the lowest tops. DFT tried 1 of the lowest paths, and a lower one may exist. Moves between sites and conformers are taken to be faster than the step. One calculator jumped between all these structures, which is the likely cause of any warning on its trajectory's energy.", "known_errors": ["Against 15 barriers of small molecules on Ru, Rh, Ir and NiAl, derived from measurements (three are those of functionals that match molecular beams, one of them RPBE), the mean absolute error was 0.41 eV (46% of the mean size) in rev-vdW-DF2, 0.50 (55%) in r²SCAN+rVV10, 0.35 (39%) in optB88-vdW and 0.16 (18%) in RPBE. On average rev-vdW-DF2 put the 7 from the gas 0.56 eV (77%) too low, the 5 splittings on the surface 0.29 eV (31%) too low and the 3 recombinations 0.28 eV (22%) too high. In rev-vdW-DF2, 29 differences between them of over 0.2 eV (0.87 on average) were 58% off, and 86% had the right sign. So rev-vdW-DF2 missed our pass mark (0.2 eV and 25%, with differences under 50% off and 85% right in sign). RPBE met it. Trends between faces are barely tested. No measured case had a halogen, a precursor or a large ligand, or was on Mo or a silicide.", "A random 162 steps were searched again on PET-MAD alone, about three times as hard and from another seed. In rev-vdW-DF2 its top was over 0.1 eV lower (about 14% of a typical barrier) in 24, and that much higher in 11. Only 10 of the lower ones were converged saddles that lead to the products, and those were at most 0.5 eV lower.", "As a test of the program alone, VASP made r²SCAN+rVV10 single points on the same structures for 1099 steps of smaller fragments without spin. Its barriers differed from our DFT code's by a mean 0.004 eV (0.6% of their mean size), and by at most 0.03."], "outcome": "The top is a saddle that was converged on DFT's forces, with a negative curvature along its mode. DFT relaxations from its two sides gave the structures before and after it. Those could stop at 0.05 eV/Å, so either may be a shelf and no true minimum.", "top_above_the_reactants_eV": {"rev-vdW-DF2": 0.39, "r²SCAN+rVV10": 0.41, "optB88-vdW": 0.37, "RPBE": 0.43, "range": "0.06 eV, 15% of their mean size (0.04 eV without RPBE)"}, "top_above_the_free_molecule_eV": {"rev-vdW-DF2": -0.35, "r²SCAN+rVV10": -0.55, "optB88-vdW": -0.38, "RPBE": 0.37, "range": "0.92 eV, 223% of their mean size (0.20 eV without RPBE)", "signs": "differ, but only by RPBE's"}, "reaction_energy_eV": {"rev-vdW-DF2": -0.62, "r²SCAN+rVV10": -0.78, "optB88-vdW": -0.63, "RPBE": -0.43, "range": "0.35 eV, 57% of their mean size (0.16 eV without RPBE)", "signs": "agree"}, "rates": {"about": "By transition-state theory, at kT/h over the highest in free energy of the top and the two sides, with no tunnelling, diffusion or count of equivalent paths. Where two fragments meet, a constant is per site, and is to be multiplied by both coverages. The adsorbate's atoms vibrate harmonically on a rigid slab, with imaginary modes and those under 50 cm⁻¹ raised to that, which understates the entropy of what is loosely bound.", "°C": [200, 300, 400], "forward": {"rev-vdW-DF2_zero_point_change_to_the_top_eV": -0.15, "rev-vdW-DF2_prefactor_over_the_top_at_300_°C_per_s": "4.2e+12", "log10_rate_constant_per_s": {"rev-vdW-DF2": [10.0, 10.5, 10.9], "r²SCAN+rVV10": [9.8, 10.3, 10.7], "optB88-vdW": [10.2, 10.7, 11.0], "RPBE": [9.6, 10.2, 10.6], "range": [0.6, 0.5, 0.4], "range_without_RPBE": [0.4, 0.4, 0.3]}}, "backward": {"rev-vdW-DF2_zero_point_change_to_the_top_eV": -0.07, "rev-vdW-DF2_prefactor_over_the_top_at_300_°C_per_s": "2.4e+13", "log10_rate_constant_per_s": {"rev-vdW-DF2": [3.3, 5.1, 6.4], "r²SCAN+rVV10": [1.3, 3.5, 5.0], "optB88-vdW": [3.4, 5.2, 6.4], "RPBE": [5.0, 6.5, 7.6], "range": [3.7, 3.0, 2.6], "range_without_RPBE": [2.1, 1.7, 1.4]}}, "from_the_gas": {"about": "Of an ideal gas that is trapped at every collision, and then either leaves or takes this step, on 15 sites a nm².", "collisions_per_site_and_s_at_10_Pa": [12000.0, 11000.0, 10000.0], "log10_chance_per_collision": {"rev-vdW-DF2": [-0.1, -0.3, -0.6], "r²SCAN+rVV10": [0.0, 0.0, 0.0], "optB88-vdW": [0.0, -0.2, -0.4], "RPBE": [-6.8, -6.2, -5.8], "range": [6.8, 6.2, 5.8], "range_without_RPBE": [0.1, 0.3, 0.6]}}}, "in_rev-vdW-DF2": {"apart": {"HCOOH*": "O to 1 Ir", "H*": "H to 1 Ir", "HCOO*": "O to 1 Ir (×2)"}, "along_the_path": {"before": {"eV_against_the_top_on_the_structures_mesh": -0.4, "parting_O4–H5_Å": 1.02, "bonded": "O to 1 Ir"}, "top": {"eV_against_the_top_on_the_structures_mesh": 0.0, "parting_O4–H5_Å": 1.61, "bonded": "O to 1 Ir; H to 1 Ir"}, "after": {"eV_against_the_top_on_the_structures_mesh": -0.99, "parting_O4–H5_Å": 2.87, "bonded": "O to 1 Ir (×2); H to 1 Ir"}}, "at_the_top": {"bonds_to_the_slab_Å": {"O1–Ir(s)": [2.07], "H5–Ir(s)": [1.66]}, "own_bonds_Å": {"O1–C2": 1.29, "C2–H3": 1.11, "C2–O4": 1.24}, "bader_charge_e": -0.34, "bader_charges_e": {"O1": -1.06, "C2": 1.58, "H3": 0.08, "O4": -1.09, "H5": 0.15}, "work_function_eV": {"clean": 5.75, "with_it": 5.62}, "d_band_centre_of_the_bonded_atoms_when_clean_eV": -2.13, "largest_move_of_a_slab_atom_Å": 0.09, "wavenumbers_cm-1": "222i 52 99 119 281 293 368 595 749 965 1224 1308 1379 1682 2901", "structure_Å": "O1 0.00 0.00 2.15; C2 -0.80 0.43 3.06; H3 -0.48 0.10 4.07; O4 -1.83 1.12 2.95; H5 -1.75 1.99 1.60; Ir(s) -0.19 0.17 0.09; Ir(s) -1.57 2.56 0.05"}}, "notes": ["No barrier was sought between the gas and its adsorbed state."], "run_times": ["a search for a fragment's poses with the learned potential PET-MAD (101 atoms): 772 s on 16 vCPUs (AMD EPYC).", "a search for a step's saddles with the learned potential PET-MAD (101 atoms): 1,912 s on 16 vCPUs (AMD EPYC).", "rev-vdW-DF2 search for a saddle and its ends in our DFT code, with the learned potential PET-MAD choosing the steps (101 atoms): 1,173 s on 16 vCPUs (AMD EPYC).", "rev-vdW-DF2 relaxation of a slab in our DFT code (96 atoms): 58 s on 16 vCPUs (AMD EPYC).", "rev-vdW-DF2 single point on a slab in our DFT code, with a search for lower electronic states, 3 runs (96 to 101 atoms): 30 to 985 s each on 16 vCPUs (AMD EPYC).", "r²SCAN+rVV10 single point on a slab in our DFT code, with a search for lower electronic states, 2 runs (96 to 101 atoms): 206 to 402 s each on 16 vCPUs (AMD EPYC).", "optB88-vdW single point on a slab in our DFT code, with a search for lower electronic states, 2 runs (96 to 101 atoms): 52 to 96 s each on 16 vCPUs (AMD EPYC).", "RPBE single point on a slab in our DFT code, with a search for lower electronic states, 2 runs (96 to 101 atoms): 39 to 131 s each on 16 vCPUs (AMD EPYC).", "searches for saddles and their ends with a learned potential, and not DFT (101 atoms): 19 s on one shared H100.", "rev-vdW-DF2 force constants of an adsorbate by finite differences in our DFT code (101 atoms): 1,117 s on 16 vCPUs (AMD EPYC)."]}